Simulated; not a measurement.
{"formula": "Pb2SbI", "space_group": "R-3m", "property": "effective masses", "method": {"name": "r²SCAN+rVV10 without spin–orbit coupling or phonons, as the bare bands' conductivity masses, averaged over each edge's carriers at 300 K", "program": "The DFT code and BoltzTraP2 26.3.1", "known_error": "Our tests don't cover masses that fail their checks, or that are from a gap under 0.1 eV."}, "notes": ["The remaining notes are on the crystal's structure and ground state.", "Without spin–orbit coupling, the gap in r²SCAN+rVV10 of a compound of Pb, Bi or Po can be far wider than the real one, as it is in PbTe and Bi₂Te₃."], "caution": "Some of these results are doubtful; see the notes after them.", "values": {"electron_mass_mₑ": null, "hole_mass_mₑ": null}, "structure": {"cell": {"a": 4.601, "c": 23.288}, "sites": [["Pb", "6c", 0, 0, 0.2628], ["Sb", "3a", 0, 0, 0], ["I", "3b", 0, 0, 0.5]], "relaxed_in": "r²SCAN+rVV10", "starting_structure": "a calculated one, made by putting other elements into a structure from the Materials Project or the Crystallography Open Database and relaxing it with the learned potential PET-OMat"}, "ground_state": {"method": "r²SCAN+rVV10", "program": "dft", "energy_above_hull_meV_per_atom": 0, "magnetic_order": "none"}, "notes_on_the_results": {"notes": ["Carrier masses, by BoltzTraP2 on the DFT code's bands in r²SCAN+rVV10 without spin–orbit coupling, whose gap is 0.09 eV. They are averaged over the carriers in all of a band edge's valleys at 300 K, with one relaxation time. Below, k is in the reciprocal axes of the conventional cell. The figures in these notes are only a guide, and aren't given as values.", "Electrons, whose edge lies at the zone-boundary point k = (0, 0.5, 1): 0.20 mₑ in all directions. Their density-of-states mass, with all bands and valleys, is 0.49 mₑ. At the edge's own wavevector, the next band lies 0.48 eV higher. Among the states within 0.1 eV of the edge, that vertical distance falls to about 0.38 eV.", "Holes, whose edge lies at Γ: 0.061 mₑ in the ab plane and 0.57 along c, with a harmonic mean of 0.086. Their density-of-states mass, with all bands and valleys, is 0.10 mₑ. At the edge's own wavevector, the next band lies 1.38 eV lower. Among the states within 0.1 eV of the edge, that vertical distance falls to about 1.29 eV.", "With a gap under 0.1 eV the masses are unsure, since a slight error in the levels could close it, or change a light mass greatly.", "The remaining notes are on the crystal's structure and ground state.", "Spin–orbit coupling takes the ground state's density of states at the Fermi level from 0.00 to 0.04 per eV per atom."]}, "run_times": {"this_property": ["r²SCAN+rVV10 single point with band energies (4 atoms, 392 k-points, bands at 48 k-points): 10 s on 4 vCPUs (Intel Xeon).", "r²SCAN+rVV10 single point with band energies, 5 runs (4 atoms, 392 k-points): from 5 s (bands at 259 k-points) to 8 s (bands at 320 k-points) on 16 vCPUs (AMD EPYC), summing to 32 s.", "BoltzTraP2, band interpolation and Boltzmann transport (4 atoms, 4 bands, 770 irreducible k-points): 29 s on 4 vCPUs (AMD EPYC).", "Together these used 11 vCPU-minutes."]}}